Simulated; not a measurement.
{"formula": "SrAl2Cl8", "space_group": "P2/c", "property": "electric field gradients and quadrupole couplings", "method": {"name": "r²SCAN+rVV10", "program": "dft", "known_error": "In our tests on 74 crystals, 83 quadrupole couplings of various elements lay typically 10% from the measured ones, and within 25% four times in five, though small ones can be far off."}, "notes": ["The gradients are for atoms at rest. Vzz is the tensor's principal value of largest size. A coupling is the size of eQVzz/h, for the isotope's tabulated quadrupole moment Q (Stone, IAEA, INDC(NDS)-0833, 2021). A site's number counts its element's sites in the structure's order.", "The remaining notes are on the crystal's structure and ground state.", "The gap of a halide in r²SCAN+rVV10 is typically 25 to 35% too narrow, by our tests."], "values": {"sites": {"Sr": {"Vzz_1e21_V_per_m2": -1.09, "asymmetry": 0.55, "isotope": "87Sr", "quadrupole_coupling_size_MHz": 8.05, "highest_NQR_line_MHz": 1.31}, "Al": {"Vzz_1e21_V_per_m2": -0.56, "asymmetry": 0.41, "isotope": "27Al", "quadrupole_coupling_size_MHz": 1.99, "highest_NQR_line_MHz": 0.579}, "Cl1": {"Vzz_1e21_V_per_m2": 10.5, "asymmetry": 0.37, "Vzz_axis": "towards a neighbouring Al", "isotope": "35Cl", "quadrupole_coupling_size_MHz": 20.7, "highest_NQR_line_MHz": 10.6}, "Cl2": {"Vzz_1e21_V_per_m2": 12.6, "asymmetry": 0.31, "Vzz_axis": "towards a neighbouring Al", "isotope": "35Cl", "quadrupole_coupling_size_MHz": 24.8, "highest_NQR_line_MHz": 12.6}, "Cl3": {"Vzz_1e21_V_per_m2": 12.0, "asymmetry": 0.24, "Vzz_axis": "towards a neighbouring Al", "isotope": "35Cl", "quadrupole_coupling_size_MHz": 23.7, "highest_NQR_line_MHz": 12.0}, "Cl4": {"Vzz_1e21_V_per_m2": 11.0, "asymmetry": 0.44, "Vzz_axis": "towards a neighbouring Al", "isotope": "35Cl", "quadrupole_coupling_size_MHz": 21.7, "highest_NQR_line_MHz": 11.2}}}, "structure": {"cell": {"a": 6.709, "b": 6.959, "c": 12.832, "beta": 92.23}, "sites": [["Sr", "2e", 0, 0.1703, 0.25], ["Al", "4g", 0.182, 0.2564, 0.9139], ["Cl", "4g", 0.1222, 0.171, 0.6175], ["Cl", "4g", 0.2654, 0.4935, 0.3279], ["Cl", "4g", 0.235, 0.3273, 0.0754], ["Cl", "4g", 0.3521, 0.0107, 0.8676]], "relaxed_in": "r²SCAN+rVV10", "starting_structure": "a calculated one from the Materials Project"}, "ground_state": {"method": "r²SCAN+rVV10", "program": "dft", "energy_above_hull_meV_per_atom": 0, "magnetic_order": "none"}, "notes_on_the_results": {"notes": ["By Löwdin's projections, Cl2's p orbital along the axis of Vzz holds 1.68 electrons, and the two across it 1.89 each on average; Cl3's p orbital along the axis of Vzz holds 1.68 electrons, and the two across it 1.89 each on average; Cl4's p orbital along the axis of Vzz holds 1.69 electrons, and the two across it 1.88 each on average. These counts move charge from anions to cations, so they compare only between sites with like neighbours, and to about 0.03 electron. In our tests such counts followed large changes of a gradient, but not always those of about 10%."]}, "run_times": {"this_property": ["r²SCAN+rVV10 single point with electric field gradients (22 atoms, 64 k-points): 19 s on 16 vCPUs (AMD EPYC).", "r²SCAN+rVV10 single point (22 atoms, 64 k-points): 21 s on 16 vCPUs (AMD EPYC).", "Together these used 11 vCPU-minutes."]}}